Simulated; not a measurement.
{"formula": "ZrAuGaAl", "space_group": "Pmmm", "property": "orbital make-up of the electronic states", "method": {"name": "r²SCAN, with Löwdin's projections of the states", "program": "our DFT code", "known_error": "In our tests on 61 crystals, our DFT code and VASP agreed within 0.05 eV on a centre and 1 point on a share nine times in ten, but another choice of orbitals often changes a share by 10 to 60% of itself, and typically moves a centre by 0.1 eV, or by 0.3 for an early metal's d and 0.7 for a metal's p."}, "notes": ["Our DFT code projects the states on free atoms' orbitals, made orthogonal by Löwdin's method, and our own script averages over energy, so counts and shares are approximate.", "A shell's centre is the mean energy of the middle 80% of its filled states, over all its element's atoms, and its marks are the means around their 10% and 90% points. Its count includes its share of the bonds, so a formally empty shell has one too.", "Energies are from the Fermi level, and states are counted down to −12 eV, or −17 for Zr 4d, Ga 4s, Ga 4p and Al 3p. A shell may have gaps between its marks, so its centre is a mean and needn't be a level. Weight in a distant band can pull a mark far out, and the centre too.", "Densities of states are of both spins, and are converged to about 5%, except beside narrow peaks and in dips. Those at the Fermi level are averaged over about 0.1 eV, so beside a steep edge they take in its tail.", "The rest of the states lies in shells that aren't named, such as most elements' outer s, or in no orbital, as between the atoms. Most metals' empty p shells aren't projected on, so their neighbours' counts and shares take in part of that weight.", "These states are calculated without spin–orbit coupling, which would split Au 5d."], "values": {"filled_shells": {"Zr 4d": {"electrons_per_atom": 3.4, "centre_eV": -2.31, "lower_mark_eV": -6.4, "upper_mark_eV": -0.4}, "Au 5d": {"electrons_per_atom": 9.5, "centre_eV": -5.24, "lower_mark_eV": -6.3, "upper_mark_eV": -3.3}, "Ga 4s": {"electrons_per_atom": 1.1, "centre_eV": -6.67, "lower_mark_eV": -9.2, "upper_mark_eV": -2.4}, "Ga 4p": {"electrons_per_atom": 2.3, "centre_eV": -3.45, "lower_mark_eV": -7.3, "upper_mark_eV": -0.9}, "Al 3p": {"electrons_per_atom": 2.1, "centre_eV": -3.72, "lower_mark_eV": -8.0, "upper_mark_eV": -0.8}}, "states_at_the_fermi_level_per_eV_per_atom": 0.38, "mean_states_per_eV_per_atom_in_ranges_from_the_fermi_level": {"−1.5 to 0 eV": 0.5, "−0.3 to 0 eV": 0.44, "0 to 0.3 eV": 0.3, "0 to 1.5 eV": 0.35}, "shares_at_the_fermi_level_percent": {"Zr 4d": 57, "Al 3p": 12, "Ga 4p": 11, "Au 5d": 10, "Ga 4s": 2, "the rest": 8}, "states_at_the_fermi_level_per_eV_per_atom_of_its_element": {"Zr 4d": 0.87, "Au 5d": 0.15, "Ga 4s": 0.025, "Ga 4p": 0.17, "Al 3p": 0.18}}, "structure": {"cell": {"a": 3.978, "b": 4.084, "c": 4.288}, "sites": [["Zr", "1a", 0, 0, 0], ["Au", "1g", 0, 0.5, 0.5], ["Ga", "1f", 0.5, 0.5, 0], ["Al", "1d", 0.5, 0, 0.5]], "relaxed_in": "r²SCAN", "starting_structure": "a calculated one from the Alexandria database"}, "ground_state": {"method": "r²SCAN", "program": "our DFT code", "energy_above_hull_meV_per_atom": 46, "magnetic_order": "none"}, "notes_on_the_results": {"notes": ["Within 1.5 eV of the Fermi level the density of states, per eV and atom and averaged over about 0.1 eV, is highest (0.68) at the lower end of that range. Within 1.5 eV of the Fermi level it is lowest (0.20) at +1.05 eV."]}, "run_times": {"this_property": ["Our DFT code, r²SCAN single point with density of states (4 atoms, 648 k-points, 4,080-point k-mesh for the density of states): 31 s on 4 vCPUs (AMD EPYC)."]}}